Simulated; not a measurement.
{"formula": "ZnCr2Se4", "space_group": "Fd-3m", "property": "effective masses", "method": {"name": "r²SCAN without spin–orbit coupling or phonons, as the bare bands' conductivity masses, averaged over each edge's carriers at 300 K", "program": "The DFT code and BoltzTraP2 26.3.1", "known_error": "We have no test on magnets, whose masses depend strongly on the functional."}, "notes": ["The distance to the next band is the least at one k-point, among the states within 0.1 eV of the edge.", "A density-of-states mass is that of one band with both spins which would hold as many carriers.", "Spin–orbit coupling splits a degenerate valence top, and in our tests on nine cubic crystals made the holes' density-of-states mass 1.8 times lighter.", "The moments are held in their order, which a real crystal may have lost at 300 K. Another order, even of nearly the same energy, can halve or double a heavy mass.", "The remaining notes are on the crystal's structure and ground state.", "r²SCAN can choose the wrong magnetic order, or give one to a crystal that really has none."], "caution": "Some of these results are doubtful; see the notes after them.", "values": {"electron_mass_mₑ": 0.27, "electron_density_of_states_mass_mₑ": 0.16, "effective_density_of_conduction_states_at_300_K_per_cm3": 1.6e+18, "conduction_bottom_at": "Γ", "distance_to_the_next_conduction_band_of_its_spin_eV": 0.79, "distance_to_the_conduction_bottom_of_the_other_spin_eV": 0.24, "hole_mass_mₑ": 2.6, "hole_density_of_states_mass_mₑ": 3.7, "effective_density_of_valence_states_at_300_K_per_cm3": 1.8e+20, "valence_top_at": "Γ", "distance_to_the_next_valence_band_of_its_spin_eV": 0.0, "distance_to_the_valence_top_of_the_other_spin_eV": 0.09}, "structure": {"origin_choice": 2, "cell": {"a": 10.536}, "sites": [["Zn", "8a", 0.125, 0.125, 0.125], ["Cr", "16d", 0.5, 0.5, 0.5], ["Se", "32e", 0.2594, 0.2594, 0.2594]], "relaxed_in": "r²SCAN", "starting_structure": "a calculated one from the Materials Project"}, "ground_state": {"method": "r²SCAN", "program": "dft", "energy_above_hull_meV_per_atom": 0, "magnetic_order": "ferromagnetic"}, "notes_on_the_results": {"notes": ["Three bands of one spin meet at the valence top.", "The gap of these bands, 0.68 eV, is well under HSE06's, 1.17, but HSE06 can overstate the gaps of such compounds, so either may be the nearer.", "The remaining notes are on the crystal's structure and ground state.", "The gap depends on the magnetic order: on the k-points of the final runs in r²SCAN, an order with opposed spins at +9.0 meV per Cr has a gap about 0.4 eV wider than the given order's.", "Without a U, the gap in r²SCAN of a compound with moments on an open d shell can be several times too narrow."]}, "run_times": {"this_property": ["r²SCAN single point with band energies (14 atoms, 128 k-points, bands at 16 k-points, spin-polarised): 26 s on 4 vCPUs (AMD EPYC).", "r²SCAN single point with band energies, 5 runs (14 atoms, 128 k-points, spin-polarised): from 11 s (bands at 27 k-points) to 45 s (bands at 320 k-points) on 16 vCPUs, summing to 2.2 min.", "BoltzTraP2, band interpolation and Boltzmann transport (14 atoms, 11 bands, 180 irreducible k-points): 9 s on 4 vCPUs (AMD EPYC).", "Together these used 37 vCPU-minutes."]}}